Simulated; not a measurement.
{"formula": "Cu6Sn5", "space_group": "C2/c", "property": "dilute substitutional solute", "of": {"solute": "Sr"}, "method": {"name": "r²SCAN supercell, relaxed in a fixed cell and corrected for its strain", "program": "dft", "known_error": "In pure non-magnetic metals, plain r²SCAN missed 22 measured heats of solution by 0.13 eV on average and up to 0.5, 32 changes of volume by 0.6 Å³ and up to 3.8, with transition metals' the worst, and 18 bindings with a vacancy by 0.07 eV and up to 0.2, and all three heats at saturation were 0.3 to 0.7 eV too high; no compound was checked."}, "notes": ["One atom of Sr took the place of one of Sn or Cu in a supercell of 66 atoms that repeats every 9.8 Å, and the atoms were relaxed in the fixed cell. Each of seven unlike sites was calculated.", "No site between the atoms was calculated. Each relaxation kept its starting symmetry, so a lower form with less would have been missed. Zero-point motion and the entropy of vibrations are left out.", "An element's sites are numbered in the order in which the structure lists them.", "The values leave out spin–orbit coupling.", "The remaining notes are on the crystal's structure and ground state.", "r²SCAN puts grey tin, the reference for Sn, about 0.1 eV per atom too far below white tin, the metal (against the real difference in Mehl et al., arXiv:2010.07168). So a metal's formation energy can be about 0.1 eV too high for each Sn atom, as our fit to measured intermetallics also finds, with a wide scatter. That changes its energy above the hull only where elemental Sn is a competing phase."], "caution": "Some of these results are doubtful; see the notes after them.", "structure": {"cell": {"a": 10.985, "b": 7.275, "c": 9.833, "beta": 98.59}, "sites": [["Cu", "4a", 0, 0, 0], ["Cu", "4e", 0, 0.1616, 0.25], ["Cu", "8f", 0.1014, 0.475, 0.2034], ["Cu", "8f", 0.1937, 0.0045, 0.8915], ["Sn", "4e", 0, 0.8012, 0.25], ["Sn", "8f", 0.1081, 0.3373, 0.4707], ["Sn", "8f", 0.2136, 0.1557, 0.143]], "relaxed_in": "r²SCAN", "starting_structure": "a measured one from the Crystallography Open Database"}, "values": {"replaces": "Sn", "site": ["Sn", "4e", 0, 0.8012, 0.25], "heat_of_solution_from_its_element_eV": -0.27, "chemical_potential_of_the_replaced_atom_for_that_heat_from_its_element_eV": 0.0, "heat_of_solution_at_saturation_eV": 1.79, "change_of_volume_Å3_per_solute_atom": 12.3}, "ground_state": {"method": "r²SCAN", "program": "dft", "energy_above_hull_meV_per_atom": 19, "magnetic_order": "none"}, "notes_on_the_results": {"notes": ["Its heat of solution on Sn1 is −0.27 eV, counted from fcc Sr (space group Fm-3m, ferromagnetic in r²SCAN, unlike the real metal; the moments lower it by about 8 meV per atom), so dissolving it gives off heat. That is for the growth of the host that favours the solute most, with a chemical potential, counted from the element at 0 K, of 0.00 eV for Sn, in equilibrium with elemental Cu. It would be −0.26 eV on Sn2, −0.16 eV on Sn3, 1.31 eV on Cu4, 1.46 eV on Cu1, 1.46 eV on Cu3 and 2.93 eV on Cu2, in the growth that favours each. At saturation the heat on Sn1 is 1.79 eV, with chemical potentials, counted from the elements at 0 K, of −2.06 eV for Sr and 0.00 eV for Sn, in equilibrium with elemental Sn and solid SrCu₉Sn₄ from the Materials Project. The higher that is, the less dissolves.", "Relaxing moves the nearest atoms: 7 Cu by 0.12 to 0.26 Å outwards. By the cell's stress and the host's bulk modulus, each atom of Sr would swell the crystal by 12.3 Å³, or 70% of a mean atom's volume. For the fixed cell's strain, 0.03 eV has been taken off its energy there. For so large a misfit, larger cells changed the heats by up to 0.2 eV in our tests. No moment was put on the solute."]}, "run_times": {"this_property": ["Choice of a supercell: 2 s on 16 vCPUs (AMD EPYC).", "r²SCAN single point, 17 runs: from 42 s (22 atoms, 405 k-points) to 9.2 min (66 atoms, 135 k-points) on 16 vCPUs (AMD EPYC), summing to 67 min.", "r²SCAN relaxation in a fixed cell, 14 runs (66 atoms, 16 k-points): from 76 s (4 steps) to 4.9 min (13 steps) on 16 vCPUs (AMD EPYC), summing to 29 min.", "Together these used 26 vCPU-hours.", "Its runs, timed or not, include those on the perfect crystal, but not any shared ones behind its elements' energies and its competing phases."]}}